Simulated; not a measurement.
{"formula": "BiInS3", "space_group": "Pnma", "property": "point defect", "of": {"defect": "Sn on Bi's site"}, "method": {"name": "HSE06 supercell at one k-point, with the atoms held where r²SCAN+rVV10 left them after a search in PBEsol, and corrected for its size", "program": "VASP 6.6.1, with our DFT code for the band gap and the permittivities, and pydefect 0.10.1 for the correction", "known_error": "Twenty donors' levels were 0.13 eV from measured ones on average, but the eight deeper than 0.1 eV were 0.3 off and the worst 1.2."}, "notes": ["Charges from +3 to −1 were calculated, in a supercell of 60 atoms whose images lie 10.1 Å apart. There, at one mean-value k-point, away from Γ, VASP relaxed 13 defect structures with PBEsol, and then, with r²SCAN+rVV10, the best at each charge that the defect held. A relaxation stops, often at its first step in the second functional, once it is predicted to gain under 4 meV more in the first or 8 meV in the second, and that gain is counted. One that runs out of steps may have up to 50 meV left. The size correction (after Kumagai and Oba) uses a static permittivity of 18 to 35 by axis.", "Only the nearest neighbours are listed, so longer bonds may be left out.", "The remaining notes are on the crystal's structure and ground state.", "Without spin–orbit coupling, the gap in r²SCAN+rVV10 of a compound of Pb, Bi or Po can be far wider than the real one, as it is in PbTe and Bi₂Te₃.", "With spin–orbit coupling a gap in r²SCAN+rVV10 is usually too narrow, so it needn't be nearer the real one than the gap without."], "caution": "Some of these results are doubtful; see the notes after them.", "structure": {"cell": {"a": 9.333, "b": 3.903, "c": 13.11}, "sites": [["Bi", "4c", 0.0166, 0.25, 0.155], ["In", "4c", 0.1571, 0.25, 0.5428], ["S", "4c", 0.1605, 0.25, 0.9776], ["S", "4c", 0.3053, 0.25, 0.7095], ["S", "4c", 0.4965, 0.25, 0.1153]], "relaxed_in": "r²SCAN+rVV10", "starting_structure": "a calculated one from the Alexandria database"}, "values": {"host_band_gap_eV": 2.17, "stable_charges": null, "transition_levels": [{"charges": "+2/+1", "above_valence_band_eV": null, "below_conduction_band_eV": null}, {"charges": "+1/-1", "above_valence_band_eV": 1.18, "below_conduction_band_eV": 1.0}]}, "ground_state": {"method": "r²SCAN+rVV10", "program": "our DFT code", "energy_above_hull_meV_per_atom": 0, "magnetic_order": "none"}, "notes_on_the_results": {"notes": ["VASP then ran HSE06 on five of the defect's structures and on the perfect cell, with the atoms held. Those are the states that were stable in r²SCAN or might become so, and the hybrid hasn't tested any other charge. The valence-band top is the perfect cell's highest level, moved by r²SCAN's step from its k-point to the true top, and the gap of 2.2 eV is HSE06's by our DFT code. These values leave out spin–orbit coupling, which narrows the ground state's gap by 0.32 eV.", "A carrier is widely spread in the hybrid. In so small a cell its exchange with itself and the size correction then make its level too deep, so that isn't settled.", "As the Fermi level rises through the gap, the defect's charge seems to go from +2 to +1, then −1. (+2/+1) isn't settled, and came out 0.14 eV above the valence-band top and 2.04 eV below the conduction-band bottom. (+1/−1) lies 1.18 eV above the valence-band top and 1.00 eV below the conduction-band bottom. It takes more than one electron at once (negative U), and there the charge 0 lies 0.17 eV higher.", "Counting from the valence-band top, the study from r²SCAN+rVV10's energies, in the same gap, has (+1/−1) at 1.10 eV.", "At a charge of −1, it has 6 S at 2.69 to 3.13 Å, where Bi had 6 S at 2.66 to 3.09 Å. At a charge of +1, it has 5 S at 2.43 to 2.58 Å, where Bi had 6 S at 2.66 to 3.09 Å (of which 1 S is now 3.79 Å away), and lies 0.7 Å off the site. At a charge of +2, with one unpaired electron and 46% of the atoms' spin on one S, it has 5 S at 2.43 to 2.57 Å, where Bi had 6 S at 2.66 to 3.09 Å (of which 1 S is now 3.87 Å away), and lies 0.8 Å off the site.", "At a charge of +2 a carrier has a wide orbital, which in so small a cell gains up to 0.09 eV too much by exchange with itself, so it may be bound that much less.", "That near the valence-band top, and at so high a charge, (+2/+1) may not lie in the gap at all, given the error of the correction for the cell's size.", "The remaining notes are on the crystal's structure and ground state.", "Learned potentials relaxed some other structures of this formula and put them higher, and DFT didn't calculate them, so one may still be lower."]}, "run_times": {"this_property": ["Our DFT code, r²SCAN single point, 2 runs (20 atoms): 10 s (20 k-points) and 20 s (84 k-points) on 4 vCPUs (AMD EPYC).", "Our DFT code, r²SCAN single point with band energies, 2 runs (20 atoms, 20 k-points): 10 s (bands at 32 k-points) and 13 s (bands at 67 k-points) on 16 vCPUs (AMD EPYC).", "Our DFT code, r²SCAN single point with band energies, 3 runs (20 atoms): from 15 s (20 k-points, bands at 10 k-points) to 16 s (20 k-points, bands at 17 k-points) on 4 vCPUs (AMD EPYC), summing to 46 s.", "Our DFT code, HSE06 single point with band energies (20 atoms, 24 k-points, bands at 3 k-points): 90 s on 32 vCPUs (AMD EPYC).", "Our DFT code, r²SCAN DFPT Γ-point phonons, permittivity and Born charges with their ground state (20 atoms, 36 k-points, further k-points of its own for the field's response): 70 s on 16 vCPUs (AMD EPYC).", "pydefect, finite-size charge corrections, 18 runs: 2 to 3 s each on 4 vCPUs (AMD EPYC), summing to 38 s.", "Its runs, timed or not, include those on the perfect crystal, and the semilocal search for the defect's structures."]}}